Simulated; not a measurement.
{"formula": "TiAu3Zn2", "space_group": "P4/mmm", "property": "plasma frequency and Fermi velocity", "method": {"name": "r²SCAN", "program": "The DFT code and BoltzTraP2 26.3.1", "known_error": "In our tests on 28 metals, its plasma frequencies missed the measured ones by 13% in the median and were mostly too high, most of all in the magnets Fe and FeSn, at 1.7 and 2.6 times the measured."}, "notes": ["BoltzTraP2 interpolated the bands from 756 irreducible k-points. The sums over the Fermi surface are at 300 K, without spin–orbit coupling. The plasma frequency is Drude's, unscreened. All electrons are taken to have one mean free path λ, which isn't calculated. Correlations that make electrons heavier are left out.", "These are the figures of the magnetic order that is given, and can change much with that order.", "The remaining notes are on the crystal's structure and ground state.", "r²SCAN can give a metal moments that are too large, or that the real one lacks, and can choose the wrong order."], "caution": "The crystal's structure or ground state is in some doubt; see the notes after the results.", "values": {"plasma_frequency_eV": 5.98, "rms_fermi_velocity_1e5_m_per_s": 7.11, "resistivity_times_mean_free_path_1e-16_ohm_m2": 10.3, "lowest_plasma_frequency_eV": 4.92, "highest_plasma_frequency_eV": 6.45, "resistivity_times_mean_free_path_along_best_axis_1e-16_ohm_m2": 8.98, "resistivity_times_mean_free_path_along_worst_axis_1e-16_ohm_m2": 14.4}, "structure": {"cell": {"a": 3.068, "c": 10.262}, "sites": [["Ti", "1a", 0, 0, 0], ["Au", "1d", 0.5, 0.5, 0.5], ["Au", "2h", 0.5, 0.5, 0.1759], ["Zn", "2g", 0, 0, 0.3377]], "relaxed_in": "r²SCAN", "starting_structure": "a calculated one from the Alexandria database"}, "ground_state": {"method": "r²SCAN", "program": "dft", "energy_above_hull_meV_per_atom": 18, "magnetic_order": "antiferromagnetic", "kind_of_order_is_decided_in_this_method": false}, "notes_on_the_results": {"notes": ["The plasma frequency is 6.45 eV in the ab plane and 4.92 along c, with a root mean square of 5.98. On their own k-mesh, these sums have 0.44 states per eV and atom at the Fermi level.", "The resistivity times λ is 8.98 × 10⁻¹⁶ Ω m² in the ab plane and 14.4 along c, with a harmonic mean of 10.3.", "The remaining notes are on the crystal's structure and ground state.", "The magnetic order is undecided, since the lowest states are too close to rank with confidence."]}, "run_times": {"this_property": ["r²SCAN single point with band energies, 8 runs (12 atoms, 512 k-points, spin-polarised): from 23 s (bands at 135 k-points) to 53 s (bands at 320 k-points) on 16 vCPUs (AMD EPYC), summing to 5.1 min.", "BoltzTraP2, band interpolation and Boltzmann transport, 4 runs (12 atoms, 18 bands): from 11 s (63 irreducible k-points) to 20 s (756 irreducible k-points) on 4 vCPUs (AMD EPYC), summing to 62 s.", "Together these used 86 vCPU-minutes."]}}